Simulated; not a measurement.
{"formula": "Zn4V2O9", "space_group": "P2_1", "property": "spin–orbit splittings at the band edges", "method": {"name": "r²SCAN with spin–orbit coupling", "program": "dft", "known_error": "In our tests on 11 semiconductors with no atom heavier than tellurium, r²SCAN's split-off energies were typically 5% under the measured ones (in Carrier and Wei, arXiv:cond-mat/0403409), while its gaps are usually too narrow, and its spin splittings have had only one test against measurement (Sakano et al., arXiv:1205.3005)."}, "notes": ["The bands, and so the gap, were made self-consistent with spin–orbit coupling, with no atom moved.", "Coordinates of k are in the reciprocal axes of the conventional cell.", "The remaining notes are on the crystal's structure and ground state.", "In our tests on thirteen oxides of pentavalent V, the gap in r²SCAN was from 13% narrower than the measured one to 30% wider, and more often wider."], "structure": {"cell": {"a": 9.668, "b": 8.135, "c": 10.326, "beta": 117.27}, "sites": [["Zn", "2a", 0.0635, 0, 0.2366], ["Zn", "2a", 0.0664, 0.3882, 0.2273], ["Zn", "2a", 0.1936, 0.7517, 0.0823], ["Zn", "2a", 0.2518, 0.0068, 0.7402], ["Zn", "2a", 0.2607, 0.3816, 0.7376], ["Zn", "2a", 0.285, 0.7031, 0.3885], ["Zn", "2a", 0.3976, 0.4536, 0.2069], ["Zn", "2a", 0.4403, 0.0301, 0.2824], ["V", "2a", 0.0425, 0.7037, 0.5565], ["V", "2a", 0.144, 0.1748, 0.0035], ["V", "2a", 0.3598, 0.1894, 0.5202], ["V", "2a", 0.4678, 0.6776, 0.9696], ["O", "2a", 0.0115, 0.1824, 0.0794], ["O", "2a", 0.0581, 0.878, 0.6616], ["O", "2a", 0.0796, 0.5307, 0.6683], ["O", "2a", 0.0716, 0.3144, 0.8707], ["O", "2a", 0.131, 0.1964, 0.6013], ["O", "2a", 0.1377, 0.9768, 0.9455], ["O", "2a", 0.1848, 0.718, 0.5096], ["O", "2a", 0.1863, 0.1892, 0.3658], ["O", "2a", 0.2214, 0.5411, 0.2342], ["O", "2a", 0.2591, 0.8911, 0.2555], ["O", "2a", 0.3205, 0.2277, 0.1486], ["O", "2a", 0.3456, 0.195, 0.8852], ["O", "2a", 0.3461, 0.6294, 0.0454], ["O", "2a", 0.3825, 0.3713, 0.6076], ["O", "2a", 0.3972, 0.0253, 0.6404], ["O", "2a", 0.4154, 0.8555, 0.878], ["O", "2a", 0.4482, 0.5263, 0.8454], ["O", "2a", 0.4987, 0.1765, 0.4597]], "relaxed_in": "r²SCAN", "starting_structure": "a measured one from the Crystallography Open Database"}, "values": {"r²SCAN_gap_without_the_coupling_eV": 2.72, "r²SCAN_gap_with_the_coupling_eV": 2.72, "valence_top_at": "near k = (0.33, 0, −0.08)", "conduction_bottom_at": "near k = (0.21, 0, −0.29)", "valence_spin_splitting_meV": 1, "conduction_spin_splitting_meV": 1}, "ground_state": {"method": "r²SCAN", "program": "dft", "energy_above_hull_meV_per_atom": 8, "magnetic_order": "none"}, "notes_on_the_results": {"notes": ["Without the coupling, neither edge is a threefold level that lies clear of the other bands, so no split-off energy is given.", "Spins at the valence edge: the band's two branches lie within 1 meV of each other. The edge lies 0.156 Å⁻¹ from the zone-boundary point k = (0.5, 0, 0), where time reversal makes them meet, and 1.6 meV higher than the band there. That is more than the splitting, so the edge has been moved by something else, and no linear coefficient describes it.", "Spins at the conduction edge: the band's two branches lie within 1 meV of each other. The edge lies 0.188 Å⁻¹ from Γ, where time reversal makes them meet, and 8.7 meV lower than the band there. That is more than the splitting, so the edge has been moved by something else, and no linear coefficient describes it."]}, "run_times": {"this_property": ["r²SCAN+SOC single point with band energies (60 atoms, 16 k-points, with a search for the band edges over many further k-points): 7.6 min on 16 vCPUs (AMD EPYC)."]}}